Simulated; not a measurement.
{"material": "amorphous ZrO₂ on monolayer WS₂", "family": "amorphous insulators on monolayer channels", "design": {"channel": "WS2", "host": "Zr", "guest": null, "share": 0.2, "nitrogen": 0}, "what": "one periodic stack of amorphous ZrO₂ and monolayer WS₂, with two interfaces", "formula": "W12Zr37H8O78S24", "method": "A stack is periodic, with one perfect trigonal prismatic sheet of 12 formula units between the two faces of a film of the insulator. The film was melted and quenched alone by the learned potential PET-MAD, with every mass set to 25 u, and four hydrogens on each face, which extra anions balance (two H₂O in an oxide). Restraints kept it within 21 Å, the anions apart, and each hydrogen on an anion near its face. That potential, with D3's dispersion, laid the sheet on the film and set the stack's height. Then r²SCAN+rVV10 relaxed its atoms for up to about eight steps at Γ, and r²SCAN at one other k-point lined up the sheet and the film's middle by the potentials at their atoms. The insulator's edges are medians over 6 cells of the glass alone, which PET-MAD quenched and r²SCAN relaxed. They are from PBE0 with 1/ε∞ of exact exchange, in one snapshot of PET-MAD's zero-point and 300 K vibrations. The sheet is cut from the 2H crystal, as r²SCAN+rVV10 relaxes that. Its edges are the free sheet's in HSE06, each moved as spin–orbit coupling moves r²SCAN's. The code is our DFT code, but for the crystal, the spin–orbit shifts and the glass's ε∞, which are VASP's.", "check_against_measurements": {"summary": "This method failed its check, against 20 barriers for holes by photoemission on MoS₂ and WS₂ of one or more layers. A change of insulator was 1.31 eV off (root mean square), where 0.5 was allowed and predicting no change gives 1.28. The values were 1.0 eV off, and the worst, one each of TiO₂ and ZnO, 2.5 eV. Three changes of channel on silica were 0.95 eV off, against 0.57. Six conduction edges by internal photoemission were from 0.4 eV too low to 1.4 eV too high. These figures are from before hydrogen was tethered to the anions in the melt. The channel's gap, which the barrier for electrons subtracts, is unchecked, as are the density, the permittivity and the bonds.", "properties": {}}, "caveats": ["The barriers rest on the dipoles of the film's faces, which the potential and the assumed amount of hydrogen set, and the standard errors leave that out. The potential feels no long-range field, and nothing keeps a film unpolarised. So a stack's barriers are for the film's middle, between faces whose own can differ by 2 eV. An insulator that is grown on a sheet may meet it quite differently, and its screening of the sheet's gap isn't included.", "A stack has a gap if r²SCAN gives it over 0.3 eV at its one k-point. The others are averaged in, and the mean is unsound if they are the majority.", "By our own rule, a cell is partly crystallised if its cations' strongest Bragg peak is over half a perfect crystal's. Glassy ones have 0.15 to 0.4 of it, and some lie between.", "The hybrid's gaps of these glasses can miss those of real films by about 2 eV either way. Silica's is 9.9 eV against a measured 8.9 (Afanas'ev and Stesmans, 2000).", "The quick quench leaves defects in some films, such as molecules of water, or silicon with under four anions."], "against_photoemission": "In this design's mean, the barrier for holes is 0.22 eV below one group's measured value.", "this_stack": {"electron_barrier_ev": 1.629, "hole_barrier_ev": 1.729, "r2scan_gap_at_one_k_point_ev": 2.505}, "mean_of_all_stacks": {"electron_barrier_ev": 1.363, "hole_barrier_ev": 1.994, "percent_with_a_gap": 100.0}, "partly_crystallised": false, "strongest_bragg_peak_of_the_cations": 0.339, "closest_pair_across_without_hydrogen": {"atoms": "S–O", "angstrom": 3.19}, "hydrogens_on_no_anion": 0, "oxygens_with_two_or_more_hydrogens": 0, "quench_ps": 14.7, "structure_from_learned_potential": {"lattice_angstrom": [[10.97, 0.0, 0.0], [-5.485, 9.5, 0.0], [0.0, 0.0, 26.443]], "sites_fractional": [["W", 0.1875, 0.682, 0.06], ["S", 0.8521, 0.3477, 0.0014], ["S", 0.8534, 0.3508, 0.1191], ["W", 0.3519, 0.015, 0.0611], ["S", 0.0197, 0.6827, 0.001], ["S", 0.0206, 0.6832, 0.1173], ["W", 0.1857, 0.1821, 0.0609], ["S", 0.8517, 0.8489, 0.0016], ["S", 0.8528, 0.8486, 0.1196], ["W", 0.3522, 0.5152, 0.061], ["S", 0.019, 0.1815, 0.0018], ["S", 0.0188, 0.1825, 0.12], ["W", 0.5194, 0.8487, 0.0612], ["S", 0.1864, 0.5147, 0.0013], ["S", 0.1853, 0.5158, 0.1197], ["W", 0.5192, 0.3495, 0.0611], ["S", 0.1873, 0.0166, 0.0015], ["S", 0.1854, 0.0154, 0.1198], ["W", 0.6855, 0.6818, 0.0608], ["S", 0.353, 0.3487, 0.0019], ["S", 0.3525, 0.3489, 0.1201], ["W", 0.8523, 0.0155, 0.061], ["S", 0.5189, 0.682, 0.002], ["S", 0.5192, 0.6819, 0.1202], ["W", 0.6869, 0.1821, 0.0611], ["S", 0.3541, 0.8503, 0.0017], ["S", 0.352, 0.8486, 0.1198], ["W", 0.8522, 0.5152, 0.0598], ["S", 0.5199, 0.1823, 0.003], ["S", 0.5197, 0.1826, 0.12], ["W", 0.0196, 0.8504, 0.0601], ["S", 0.6846, 0.5148, 0.0015], ["S", 0.6873, 0.5157, 0.1196], ["W", 0.0195, 0.3488, 0.0606], ["S", 0.6857, 0.0155, 0.0021], ["S", 0.686, 0.0161, 0.1203], ["O", 0.5879, 0.4122, 0.8004], ["O", 0.1652, 0.6983, 0.7045], ["Zr", 0.9969, 0.2177, 0.4294], ["O", 0.4529, 0.7417, 0.2807], ["O", 0.2657, 0.9089, 0.3191], ["Zr", 0.0034, 0.7426, 0.6902], ["O", 0.2558, 0.1668, 0.7926], ["Zr", 0.621, 0.8113, 0.7272], ["O", 0.6081, 0.2263, 0.3282], ["O", 0.8206, 0.529, 0.413], ["Zr", 0.0177, 0.9845, 0.6221], ["O", 0.6098, 0.2706, 0.639], ["Zr", 0.085, 0.919, 0.3604], ["O", 0.5419, 0.5144, 0.3899], ["O", 0.0759, 0.9517, 0.7008], ["O", 0.4367, 0.167, 0.8882], ["O", 0.0462, 0.151, 0.6624], ["O", 0.2477, 0.9868, 0.4177], ["Zr", 0.409, 0.0969, 0.3551], ["O", 0.9792, 0.1707, 0.2757], ["Zr", 0.6617, 0.4199, 0.366], ["O", 0.9737, 0.8069, 0.5311], ["O", 0.6541, 0.4849, 0.4954], ["O", 0.8164, 0.5421, 0.7058], ["O", 0.3447, 0.3518, 0.6998], ["Zr", 0.8412, 0.6617, 0.4754], ["O", 0.4899, 0.2627, 0.407], ["O", 0.5968, 0.6098, 0.7022], ["Zr", 0.9472, 0.3933, 0.5184], ["Zr", 0.6055, 0.3841, 0.56], ["Zr", 0.3052, 0.7484, 0.3329], ["O", 0.0877, 0.5103, 0.5682], ["Zr", 0.8834, 0.6485, 0.2876], ["O", 0.0055, 0.7064, 0.3483], ["O", 0.2401, 0.4181, 0.6095], ["Zr", 0.1199, 0.9839, 0.4851], ["O", 0.7882, 0.9943, 0.7347], ["O", 0.2767, 0.2012, 0.484], ["Zr", 0.2325, 0.3099, 0.5466], ["Zr", 0.4719, 0.821, 0.6284], ["Zr", 0.3446, 0.0914, 0.6026], ["O", 0.4601, 0.9508, 0.3848], ["O", 0.6451, 0.5437, 0.6071], ["Zr", 0.6595, 0.1334, 0.5787], ["Zr", 0.8175, 0.4028, 0.6577], ["Zr", 0.4405, 0.4877, 0.6478], ["O", 0.1637, 0.101, 0.5664], ["O", 0.4431, 0.701, 0.3753], ["O", 0.962, 0.8612, 0.2894], ["O", 0.9965, 0.3958, 0.6776], ["O", 0.7878, 0.0577, 0.4266], ["Zr", 0.4431, 0.2177, 0.8176], ["O", 0.6744, 0.5514, 0.305], ["Zr", 0.8208, 0.2492, 0.3029], ["Zr", 0.7715, 0.9778, 0.5031], ["O", 0.2746, 0.7384, 0.6028], ["Zr", 0.1538, 0.258, 0.324], ["O", 0.1434, 0.5694, 0.3199], ["O", 0.9289, 0.5926, 0.2238], ["O", 0.9181, 0.7368, 0.7657], ["O", 0.7893, 0.1583, 0.6332], ["O", 0.3495, 0.1189, 0.6776], ["Zr", 0.469, 0.6862, 0.5101], ["Zr", 0.7192, 0.7542, 0.5927], ["O", 0.6986, 0.7539, 0.5073], ["O", 0.2461, 0.9037, 0.5134], ["O", 0.4738, 0.0085, 0.6233], ["O", 0.9784, 0.8352, 0.4309], ["Zr", 0.1984, 0.1623, 0.7218], ["O", 0.9876, 0.3095, 0.3554], ["O", 0.3858, 0.4759, 0.4972], ["O", 0.8489, 0.4484, 0.3243], ["Zr", 0.6961, 0.5838, 0.7608], ["O", 0.3373, 0.4316, 0.306], ["O", 0.5045, 0.1691, 0.5454], ["O", 0.1565, 0.8974, 0.6137], ["Zr", 0.0105, 0.5256, 0.3803], ["O", 0.2963, 0.6966, 0.5014], ["O", 0.4797, 0.102, 0.7714], ["O", 0.9579, 0.3839, 0.4402], ["Zr", 0.6262, 0.9096, 0.3851], ["Zr", 0.1071, 0.722, 0.5612], ["O", 0.6583, 0.7297, 0.7886], ["O", 0.7156, 0.0425, 0.3221], ["O", 0.7964, 0.1714, 0.5186], ["O", 0.0637, 0.236, 0.7535], ["O", 0.5487, 0.8629, 0.4618], ["O", 0.9915, 0.61, 0.6291], ["O", 0.744, 0.2452, 0.7175], ["O", 0.8771, 0.7809, 0.6392], ["Zr", 0.8485, 0.9647, 0.2951], ["Zr", 0.3862, 0.3601, 0.4362], ["Zr", 0.8945, 0.1788, 0.7007], ["O", 0.7879, 0.3698, 0.5704], ["Zr", 0.3349, 0.8528, 0.4535], ["Zr", 0.5351, 0.1094, 0.7006], ["O", 0.8106, 0.2838, 0.2319], ["O", 0.2016, 0.7044, 0.406], ["O", 0.2053, 0.315, 0.4014], ["Zr", 0.1679, 0.548, 0.6426], ["O", 0.6615, 0.8356, 0.6496], ["O", 0.3725, 0.6308, 0.6722], ["O", 0.9765, 0.0526, 0.4778], ["O", 0.253, 0.138, 0.3312], ["O", 0.5957, 0.9196, 0.5581], ["O", 0.8626, 0.9628, 0.5727], ["O", 0.0005, 0.0554, 0.3625], ["O", 0.7074, 0.8074, 0.3458], ["O", 0.4041, 0.3161, 0.5904], ["O", 0.9682, 0.5896, 0.5018], ["O", 0.4997, 0.9024, 0.7055], ["O", 0.7256, 0.8606, 0.2357], ["O", 0.4916, 0.6575, 0.5833], ["Zr", 0.5147, 0.6074, 0.3256], ["O", 0.082, 0.3108, 0.5032], ["H", 0.9822, 0.6341, 0.1932], ["H", 0.5173, 0.7949, 0.2536], ["H", 0.7459, 0.8561, 0.2006], ["H", 0.8479, 0.3761, 0.2169], ["H", 0.465, 0.1661, 0.9224], ["H", 0.07, 0.2531, 0.7891], ["H", 0.2531, 0.7576, 0.7216], ["H", 0.9445, 0.8276, 0.7797]]}, "structure_after_r2scan": {"lattice_angstrom": [[10.97, 0.0, 0.0], [-5.485, 9.5, 0.0], [0.0, 0.0, 26.443]], "sites_fractional": [["W", 0.2562, 0.7317, 0.061], ["S", 0.922, 0.3982, 0.0018], ["S", 0.9225, 0.399, 0.1203], ["W", 0.4216, 0.0649, 0.0614], ["S", 0.089, 0.7323, 0.0019], ["S", 0.0896, 0.7319, 0.12], ["W", 0.2553, 0.2316, 0.0613], ["S", 0.9224, 0.899, 0.0019], ["S", 0.9217, 0.8981, 0.1207], ["W", 0.4217, 0.5646, 0.061], ["S", 0.0886, 0.2314, 0.002], ["S", 0.0887, 0.232, 0.1208], ["W", 0.589, 0.8991, 0.0612], ["S", 0.2554, 0.5649, 0.0017], ["S", 0.2556, 0.5651, 0.1205], ["W", 0.5884, 0.3985, 0.061], ["S", 0.255, 0.0649, 0.002], ["S", 0.2554, 0.0653, 0.1209], ["W", 0.7555, 0.7317, 0.0609], ["S", 0.4214, 0.3978, 0.0017], ["S", 0.4222, 0.3985, 0.1205], ["W", 0.9219, 0.0651, 0.0615], ["S", 0.5886, 0.732, 0.0018], ["S", 0.5885, 0.7315, 0.1201], ["W", 0.7556, 0.2316, 0.0614], ["S", 0.4224, 0.8989, 0.0018], ["S", 0.4222, 0.8984, 0.1206], ["W", 0.9216, 0.565, 0.061], ["S", 0.5889, 0.2314, 0.0022], ["S", 0.5887, 0.2321, 0.1206], ["W", 0.0889, 0.899, 0.0614], ["S", 0.7552, 0.5651, 0.0015], ["S", 0.7546, 0.5649, 0.1202], ["W", 0.0889, 0.3985, 0.0612], ["S", 0.7558, 0.0654, 0.002], ["S", 0.7554, 0.0653, 0.1209], ["O", 0.5634, 0.3965, 0.8014], ["O", 0.1435, 0.6823, 0.704], ["Zr", 0.9757, 0.2039, 0.4292], ["O", 0.4287, 0.7262, 0.2801], ["O", 0.2426, 0.894, 0.3196], ["Zr", 0.9812, 0.727, 0.6901], ["O", 0.2331, 0.1506, 0.7927], ["Zr", 0.6008, 0.7957, 0.7273], ["O", 0.5884, 0.2124, 0.3287], ["O", 0.8003, 0.515, 0.4129], ["Zr", 0.9976, 0.9689, 0.6213], ["O", 0.5885, 0.2548, 0.6385], ["Zr", 0.0635, 0.9038, 0.3604], ["O", 0.5214, 0.5012, 0.3894], ["O", 0.0541, 0.9355, 0.7003], ["O", 0.4203, 0.1506, 0.8894], ["O", 0.0272, 0.1364, 0.6616], ["O", 0.2274, 0.9743, 0.4177], ["Zr", 0.3874, 0.0836, 0.3553], ["O", 0.9578, 0.1568, 0.2752], ["Zr", 0.6415, 0.4067, 0.3656], ["O", 0.9518, 0.793, 0.5312], ["O", 0.6335, 0.4716, 0.4955], ["O", 0.7952, 0.5258, 0.706], ["O", 0.3268, 0.3357, 0.6995], ["Zr", 0.8213, 0.6489, 0.4755], ["O", 0.4689, 0.2501, 0.4066], ["O", 0.5764, 0.5945, 0.7025], ["Zr", 0.9264, 0.3796, 0.5181], ["Zr", 0.585, 0.3702, 0.56], ["Zr", 0.2847, 0.7349, 0.3327], ["O", 0.0661, 0.4952, 0.5681], ["Zr", 0.8649, 0.6333, 0.2865], ["O", 0.9832, 0.692, 0.3478], ["O", 0.2198, 0.4037, 0.6093], ["Zr", 0.1001, 0.9715, 0.4853], ["O", 0.77, 0.9777, 0.7332], ["O", 0.2556, 0.1883, 0.4833], ["Zr", 0.2116, 0.2962, 0.5464], ["Zr", 0.4514, 0.8059, 0.6282], ["Zr", 0.3242, 0.0762, 0.6015], ["O", 0.4371, 0.9358, 0.3842], ["O", 0.625, 0.5288, 0.6074], ["Zr", 0.6396, 0.1191, 0.5784], ["Zr", 0.797, 0.3876, 0.6575], ["Zr", 0.4199, 0.4728, 0.6478], ["O", 0.1435, 0.086, 0.5655], ["O", 0.4214, 0.6867, 0.3751], ["O", 0.9389, 0.8451, 0.2896], ["O", 0.976, 0.3812, 0.6778], ["O", 0.7676, 0.0414, 0.4265], ["Zr", 0.4206, 0.2016, 0.818], ["O", 0.6557, 0.5397, 0.3045], ["Zr", 0.7994, 0.2354, 0.3022], ["Zr", 0.7515, 0.9636, 0.503], ["O", 0.2542, 0.7236, 0.6026], ["Zr", 0.1335, 0.2452, 0.3235], ["O", 0.1223, 0.5565, 0.3199], ["O", 0.9208, 0.587, 0.2218], ["O", 0.8972, 0.7224, 0.7654], ["O", 0.771, 0.1452, 0.6325], ["O", 0.327, 0.1025, 0.6762], ["Zr", 0.4483, 0.6735, 0.5101], ["Zr", 0.6987, 0.7395, 0.5921], ["O", 0.6772, 0.74, 0.5066], ["O", 0.2249, 0.8898, 0.5136], ["O", 0.4536, 0.9936, 0.6227], ["O", 0.9587, 0.8215, 0.4307], ["Zr", 0.1778, 0.1462, 0.7214], ["O", 0.9649, 0.2951, 0.3551], ["O", 0.3641, 0.4628, 0.4969], ["O", 0.8283, 0.4352, 0.3237], ["Zr", 0.675, 0.5677, 0.7611], ["O", 0.3172, 0.4184, 0.3057], ["O", 0.4852, 0.1549, 0.545], ["O", 0.1349, 0.8815, 0.6132], ["Zr", 0.9899, 0.5123, 0.3805], ["O", 0.275, 0.6826, 0.5012], ["O", 0.4585, 0.0896, 0.7708], ["O", 0.9374, 0.37, 0.44], ["Zr", 0.6044, 0.8964, 0.3853], ["Zr", 0.0858, 0.707, 0.5614], ["O", 0.6405, 0.7157, 0.7886], ["O", 0.6949, 0.0288, 0.322], ["O", 0.7761, 0.157, 0.5183], ["O", 0.043, 0.2198, 0.7533], ["O", 0.526, 0.8501, 0.4616], ["O", 0.9697, 0.5943, 0.6287], ["O", 0.7218, 0.2273, 0.7167], ["O", 0.8566, 0.7652, 0.6384], ["Zr", 0.8284, 0.9511, 0.296], ["Zr", 0.3654, 0.3476, 0.4358], ["Zr", 0.8747, 0.164, 0.7001], ["O", 0.7667, 0.3552, 0.5703], ["Zr", 0.3132, 0.8391, 0.4535], ["Zr", 0.5129, 0.0934, 0.7001], ["O", 0.7873, 0.2749, 0.2315], ["O", 0.1784, 0.6898, 0.4063], ["O", 0.1831, 0.3003, 0.4009], ["Zr", 0.1469, 0.5331, 0.6423], ["O", 0.6397, 0.8182, 0.6494], ["O", 0.3515, 0.6158, 0.6721], ["O", 0.9573, 0.04, 0.4781], ["O", 0.232, 0.1245, 0.3309], ["O", 0.5756, 0.9033, 0.558], ["O", 0.8422, 0.9476, 0.5725], ["O", 0.979, 0.0411, 0.3617], ["O", 0.6861, 0.7948, 0.3467], ["O", 0.3833, 0.3014, 0.59], ["O", 0.9476, 0.5758, 0.5017], ["O", 0.4796, 0.8876, 0.7053], ["O", 0.6977, 0.839, 0.2388], ["O", 0.4708, 0.6418, 0.583], ["Zr", 0.495, 0.5942, 0.3251], ["O", 0.0612, 0.2973, 0.5032], ["H", 0.0024, 0.6334, 0.2002], ["H", 0.5011, 0.7842, 0.2557], ["H", 0.7025, 0.8177, 0.2038], ["H", 0.8325, 0.3668, 0.2156], ["H", 0.4821, 0.1599, 0.9166], ["H", 0.0467, 0.2273, 0.7895], ["H", 0.2322, 0.7398, 0.7209], ["H", 0.9227, 0.8128, 0.7797]]}, "definitions": "The barrier for holes is the channel's valence edge less the insulator's, and that for electrons is the insulator's conduction edge less the channel's. By our own rule, the glass's valence edge passes over one filled level for every 20 anions, which in oxides usually puts it 0.2 to 0.7 eV under the highest, and with nitrogen can put it further. Its conduction edge passes over up to as many empty levels that are spread over fewer than ten atoms.", "run_times": ["r²SCAN and HSE06 on the channel in our DFT code, 2 runs (3 to 12 atoms): 22 to 28 s each on 16 vCPUs (AMD EPYC, Intel Xeon).", "melt, quench and vibrations of the glass with PET-MAD, 6 runs (99 atoms): 888 to 1,535 s each on 4 vCPUs (AMD EPYC, Intel Xeon).", "r²SCAN relaxation of the glass in our DFT code, 6 runs (99 atoms): 70 to 394 s each on 16 vCPUs (AMD EPYC, Intel Xeon).", "levels of the glass in our DFT code, once with HSE06 and twice with dielectric-dependent PBE0, 6 runs (99 atoms): 195 to 486 s each on 16 vCPUs (AMD EPYC, Intel Xeon).", "melt and quench of the film with PET-MAD, 16 runs (123 atoms): 1,994 to 2,267 s each on 4 vCPUs (AMD EPYC).", "relaxation of the sheet on the film with PET-MAD and D3, 16 runs (159 atoms): 308 to 803 s each on 4 vCPUs (AMD EPYC, Intel Xeon).", "r²SCAN+rVV10 relaxation of the stack in our DFT code, 16 runs (159 atoms): 62 to 184 s each on 16 vCPUs (AMD EPYC, Intel Xeon)."]}